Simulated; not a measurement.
{"fragment": "SiHCl2", "formula": "SiHCl2", "face": "ZrSi₂(021)", "about": "Part of a network of reactions for the thermal atomic layer deposition of ZrSi2 on itself. The slab was cut from the crystal at rev-vdW-DF2's lattice (a = 3.698, b = 14.789, c = 3.674 Å), and is 8.9 Å thick, with its lowest 56% of atoms held and Si outermost. In rev-vdW-DF2 it had the lowest surface energy, by only 2.8%, of 36 endings of 9 low-index faces that aren't polar, each in its smallest cell, at chemical potentials midway between those of the film's equilibria with its two neighbouring solids. In rev-vdW-DF2's tests of this slab with Cl, CO and an adatom, a finer k-mesh than the energies' moved an energy of adsorption by up to 0.02 eV (1.3%), a wider cell (where the site was the same) by 0.03 eV (2.3%), and more held layers by 0.10 eV (7.1%), where the percentages are of those energies' mean size. By rev-vdW-DF2's static energies this ending would take up more Si even at the film's Si-poor limit, so a lone fragment here binds to a face that would probably be partly covered.", "method": "Plane-wave PAW DFT. rev-vdW-DF2 made the structures and vibrations, from starts that learned potentials proposed, and r²SCAN+rVV10, optB88-vdW and RPBE are single points on those structures. optB88-vdW is close kin to rev-vdW-DF2, so their agreement shows little, and RPBE has no dispersion, so it binds large fragments too weakly. A star marks what is adsorbed. Each fragment is alone in its cell on a clean face, where a film that grows is crowded and rough. Energies are electronic, with no zero-point energy unless they say so. The slab is Zr18Si36, with its lowest 30 atoms held, in a cell of 0.92 nm² by 25 Å, with a dipole correction. Its k-mesh is 2×2 shifted for structures and 3×3 for energies, which are extrapolated from a Gaussian smearing of 0.2 eV. Each energy had a search for lower electronic states. rev-vdW-DF2's also tested for a magnet, and the other methods have spin only where it found one. Free molecules and solids were relaxed in rev-vdW-DF2 too, in cells and meshes of their own, and each method has one cutoff for them and the slab. Atoms count as bonded within 1.22 times the sum of their covalent radii plus 0.1 Å, and hollows of different stacking aren't told apart. Wavenumbers are with the slab held still, so by the reduced mass the stretch of a bond to one of its atoms is too low, by up to about half where that atom is much the lighter.", "search": "The learned potential PET-MAD relaxed 112 starts, which were made by docking it at random sites. It then tried 64 changes to the lowest. Another learned potential relaxed 144 more starts. DFT relaxed 5 of the proposed structures.", "known_errors": ["Against 9 binding energies of H, O and small molecules on Ru, Rh and Ir, derived from measurements, the mean absolute error was 0.33 eV (29% of the mean size) in rev-vdW-DF2, 0.49 (43%) in r²SCAN+rVV10, 0.33 (29%) in optB88-vdW and 0.29 (25%) in RPBE. In rev-vdW-DF2, all of them were too strong. RPBE's error is mostly that of NH₃ and two alkanes, which it binds too weakly or not at all. In rev-vdW-DF2, 7 differences between them of over 0.2 eV (0.61 on average) were 25% off, and 100% had the right sign. So rev-vdW-DF2 missed our pass mark (0.2 eV and 25%, with differences under 50% off and 85% right in sign). Trends between faces are barely tested. No measured case had a halogen, a precursor or a large ligand, or was on Mo or a compound.", "A random 75 early fragments were searched again, about three times as hard and from another seed. In rev-vdW-DF2 that found a state over 0.1 eV lower (3% of a mean formation energy) in 6 of them, by at most 0.8 eV. The larger ones among them had had about 50 to 65 starts on PET-MAD, where later ones have 112."], "first_starts_that_became_something_else_on_PET-MAD": {"SiHCl* + Cl*": 15, "SiH* + 2 Cl*": 1, "SiCl* + Cl* + H*": 1}, "formation_energy_eV": {"reaction": "2 HCl(g) + SiH4(g) → SiHCl2* + 2.5 H2(g)", "rev-vdW-DF2": -2.72, "r²SCAN+rVV10": -2.86, "optB88-vdW": -2.76, "RPBE": -1.83, "range": "1.03 eV, 41% of their mean size (0.14 eV without RPBE)", "signs": "agree"}, "in_rev-vdW-DF2": {"bonded": "Si to 1 Si and 1 Zr; H to 1 Zr", "bonds_to_the_slab_Å": {"Si2–Si(s)": [2.31], "Si2–Zr(s)": [2.98], "H3–Zr(s)": [2.15]}, "own_bonds_Å": {"Cl1–Si2": 2.06, "Si2–H3": 1.56, "Si2–Cl4": 2.06}, "bader_charge_e": -0.42, "bader_charges_e": {"Cl1": -0.74, "Si2": 1.71, "H3": -0.66, "Cl4": -0.74}, "work_function_eV": {"clean": 4.95, "with_it": 5.03}, "d_band_centre_of_the_bonded_atoms_when_clean_eV": 1.3, "largest_move_of_a_slab_atom_Å": 0.2, "wavenumbers_cm-1": "39 56 57 107 113 208 280 513 542 639 1078 1746", "poses_and_their_eV_above_it_on_the_structures_mesh": [["Si to 1 Si and 1 Zr; H to 1 Zr", 0.0], ["Cl to 1 Zr; Si to 1 Si", 0.05], ["Si to 1 Si", 0.19], ["Cl to 1 Zr; Si to 2 Si and 2 Zr; H to 1 Zr", 0.21]], "structure_Å": "Cl1 0.00 0.00 2.63; Si2 -1.09 -1.28 1.43; H3 -2.35 -0.43 1.08; Cl4 -1.85 -2.77 2.63; Zr(s) -2.44 -0.37 -1.06; Si(s) -0.08 -1.96 -0.54"}, "run_times": ["a search for a fragment's poses with the learned potential PET-MAD (58 atoms): 200 s on 16 vCPUs (AMD EPYC).", "relaxations with a learned potential, and not DFT (58 atoms): 15 s on one shared H100.", "rev-vdW-DF2 relaxation of a slab, 6 runs (54 to 58 atoms): 18 to 82 s each on 16 vCPUs (AMD EPYC, Intel Xeon).", "rev-vdW-DF2 single point on a slab, with a search for lower electronic states, 4 runs (54 to 58 atoms): 11 to 212 s each on 16 vCPUs (AMD EPYC, Intel Xeon).", "r²SCAN+rVV10 single point on a slab, with a search for lower electronic states, 2 runs (54 to 58 atoms): 56 to 105 s each on 16 vCPUs (AMD EPYC, Intel Xeon).", "optB88-vdW single point on a slab, with a search for lower electronic states, 2 runs (54 to 58 atoms): 48 to 50 s each on 16 vCPUs (AMD EPYC, Intel Xeon).", "RPBE single point on a slab, with a search for lower electronic states, 2 runs (54 to 58 atoms): 10 to 16 s each on 16 vCPUs (AMD EPYC).", "rev-vdW-DF2 force constants of an adsorbate by finite differences in the DFT code (58 atoms): 185 s on 16 vCPUs (AMD EPYC)."]}